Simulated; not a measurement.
{"formula": "KBC3F5", "space_group": "P2_1/c", "property": "electric field gradients and quadrupole couplings", "method": {"name": "r²SCAN", "program": "dft", "known_error": "In our tests on 74 crystals, 83 quadrupole couplings of various elements lay typically 10% from the measured ones, and within 25% four times in five, though small ones can be far off."}, "notes": ["The gradients are for atoms at rest. Vzz is the tensor's principal value of largest size. A coupling is the size of eQVzz/h, for the isotope's tabulated quadrupole moment Q (Stone, IAEA, INDC(NDS)-0833, 2021). A site's number counts its element's sites in the structure's order.", "The remaining notes are on the crystal's structure and ground state.", "The gap of a halide in r²SCAN is typically 25 to 35% too narrow, by our tests."], "caution": "Some of these results are doubtful; see the notes after them.", "values": {"sites": {"K1": {"Vzz_1e21_V_per_m2": 0.64, "asymmetry": 0.87, "isotope": "39K", "quadrupole_coupling_size_MHz": 0.94, "highest_NQR_line_MHz": 0.526}, "K2": {"Vzz_1e21_V_per_m2": 2.23, "asymmetry": 0.66, "isotope": "39K", "quadrupole_coupling_size_MHz": 3.24, "highest_NQR_line_MHz": 1.74}, "B1": {"Vzz_1e21_V_per_m2": -1.32, "asymmetry": 0.14, "Vzz_axis": "at 68° to its shortest bond (to F)", "isotope": "11B", "quadrupole_coupling_size_MHz": 1.29, "highest_NQR_line_MHz": 0.647}, "B2": {"Vzz_1e21_V_per_m2": -1.3, "asymmetry": 0.13, "Vzz_axis": "at 67° to its shortest bond (to F)", "isotope": "11B", "quadrupole_coupling_size_MHz": 1.28, "highest_NQR_line_MHz": 0.642}, "C1": {"Vzz_1e21_V_per_m2": 4.47, "asymmetry": 0.51}, "C2": {"Vzz_1e21_V_per_m2": 4.41, "asymmetry": 0.67}, "C3": {"Vzz_1e21_V_per_m2": 4.88, "asymmetry": 0.42}, "C4": {"Vzz_1e21_V_per_m2": 2.98, "asymmetry": 0.91}, "C5": {"Vzz_1e21_V_per_m2": 4.13, "asymmetry": 0.75}, "C6": {"Vzz_1e21_V_per_m2": 2.97, "asymmetry": 0.92}, "F1": {"Vzz_1e21_V_per_m2": 27.9, "asymmetry": 0.14}, "F2": {"Vzz_1e21_V_per_m2": 28.4, "asymmetry": 0.1}, "F3": {"Vzz_1e21_V_per_m2": 14.2, "asymmetry": 0.17}, "F4": {"Vzz_1e21_V_per_m2": 28.3, "asymmetry": 0.06}, "F5": {"Vzz_1e21_V_per_m2": 14.3, "asymmetry": 0.06}, "F6": {"Vzz_1e21_V_per_m2": 13.8, "asymmetry": 0.07}, "F7": {"Vzz_1e21_V_per_m2": 14.4, "asymmetry": 0.15}, "F8": {"Vzz_1e21_V_per_m2": 14.2, "asymmetry": 0.07}, "F9": {"Vzz_1e21_V_per_m2": 14.1, "asymmetry": 0.09}, "F10": {"Vzz_1e21_V_per_m2": 27.9, "asymmetry": 0.14}}}, "structure": {"cell": {"a": 7.05, "b": 15.9, "c": 10.106, "beta": 117.13}, "sites": [["K", "4e", 0.1767, 0.0983, 0.4473], ["K", "4e", 0.2972, 0.7496, 0.9439], ["B", "4e", 0.288, 0.2356, 0.171], ["B", "4e", 0.393, 0.5822, 0.1801], ["C", "4e", 0.0677, 0.0611, 0.8644], ["C", "4e", 0.1109, 0.1367, 0.9407], ["C", "4e", 0.1847, 0.5085, 0.4369], ["C", "4e", 0.2687, 0.1464, 0.0858], ["C", "4e", 0.3475, 0.5004, 0.5804], ["C", "4e", 0.3985, 0.0753, 0.1573], ["F", "4e", 0.0182, 0.7012, 0.636], ["F", "4e", 0.0899, 0.5548, 0.7745], ["F", "4e", 0.0932, 0.2188, 0.6079], ["F", "4e", 0.1381, 0.584, 0.3691], ["F", "4e", 0.2413, 0.5171, 0.1543], ["F", "4e", 0.2822, 0.6587, 0.1692], ["F", "4e", 0.3378, 0.2224, 0.3217], ["F", "4e", 0.444, 0.579, 0.0598], ["F", "4e", 0.4419, 0.2098, 0.6636], ["F", "4e", 0.4513, 0.5726, 0.6417]], "relaxed_in": "r²SCAN", "starting_structure": "a measured one from the Crystallography Open Database"}, "ground_state": {"method": "r²SCAN", "program": "dft", "energy_above_hull_meV_per_atom": 348, "magnetic_order": "none"}, "notes_on_the_results": {"notes": ["By Löwdin's projections, B1's p orbital along the axis of Vzz holds 0.68 electrons, and the two across it 0.49 each on average; B2's p orbital along the axis of Vzz holds 0.69 electrons, and the two across it 0.48 each on average. These counts move charge from anions to cations, so they compare only between sites with like neighbours, and to about 0.03 electron. In our tests such counts followed large changes of a gradient, but not always those of about 10%.", "Where the asymmetry is near 1, Vzz's sign and axis say little."]}, "run_times": {"this_property": ["r²SCAN single point with electric field gradients (80 atoms, 40 k-points): 36 s on 16 vCPUs (Intel Xeon).", "r²SCAN single point (80 atoms, 40 k-points): 98 s on 16 vCPUs (Intel Xeon).", "Together these used 36 vCPU-minutes."]}}